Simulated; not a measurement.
{"formula": "Y6PdGe2", "space_group": "P-62m", "property": "a calculation that gave no result", "of": {"calculation": "magnetocrystalline anisotropy", "settings": {"functional": "r2SCAN", "self-consistent": false}}, "method": {"name": "magnetocrystalline anisotropy, for the crystal as relaxed in r²SCAN", "program": "dft"}, "notes": ["The remaining notes are on the crystal's structure and ground state.", "r²SCAN can give a metal moments that are too large, or that the real one lacks, and can choose the wrong order."], "structure": {"cell": {"a": 8.007, "c": 4.192}, "sites": [["Y", "3f", 0.4074, 0, 0], ["Y", "3g", 0.7424, 0, 0.5], ["Pd", "1a", 0, 0, 0], ["Ge", "2d", "1/3", "2/3", 0.5]], "relaxed_in": "r²SCAN", "starting_structure": "a calculated one from the Open Quantum Materials Database"}, "ground_state": {"method": "r²SCAN", "program": "dft", "energy_above_hull_meV_per_atom": 68, "magnetic_order": "ferromagnetic"}, "notes_on_the_results": {"notes": ["The anisotropy is not settled, since the spins' response to spin–orbit coupling could not be solved."]}, "run_times": {"this_calculation": ["r²SCAN single point with force-theorem magnetic anisotropy, stopped by an error (9 atoms, 225 k-points, spin-polarised): 49 s on 16 vCPUs (Intel Xeon)."]}}